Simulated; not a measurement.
{"property": "capture of carriers at a defect's level", "host": "silicon", "formula": "Si", "space_group": "Fd-3m", "defect": "Au on a site of Si next to Ga on a site of Si", "symbol": "Au_Si–Ga_Si", "level": "(+1/0)", "series": ["Capture at the levels of Au_Si–Ga_Si in silicon", "Capture at the (+1/0) level of Au_Si in silicon, alone and with a neighbouring defect", "Capture at the (+1/0) level of Ga_Si in silicon, alone and with a neighbouring defect"], "method": "Every value is calculated by DFT, and not measured, in our plane-wave PAW DFT code. Each is under its method's name: the screened hybrid HSE06; DD-r²SCAN, which is r²SCAN with a share of 1/ε∞ = 0.089 of unscreened exact exchange; the middle-range hybrid HISS; or plain r²SCAN, whose gap is too narrow. The cell has 216 sites, on r²SCAN's lattice, with a shifted 2×2×2 k-mesh and smooth cutoffs centred on 330 eV (HSE06 and HISS) and 420 eV (DD-r²SCAN and r²SCAN). Each charge's start came from a search of many sites, shapes and spins in r²SCAN and HSE06, on an earlier build. HSE06 relaxed those starts. To find two states that a downhill path joins, one charge's structure is then given the other charge and relaxed. Each method relaxed both states at those spins, and followed each along the line through the minima, with closed shells kept unpolarised. Lower electronic states were searched for at both minima's structures, and not at the other points. The points take a looser SCF tolerance than the default, which moved a test's energy by under 0.2 meV. Where the carrier leaves its orbital on the defect, the difference of the two curves is extended as a straight line. Levels have Kumagai and Oba's correction (Phys. Rev. B 89, 195205), and count from that method's own band edges. Cross-sections follow Alkauskas, Yan and Van de Walle (Phys. Rev. B 90, 075202), on each method's anharmonic curves. All take HSE06's electron–phonon coupling with the bands within 26 meV of the edge, uncorrected for the cell's charge, and a point charge's Sommerfeld factor at HSE06's harmonic mean mass. That analysis is by our own code. There is no spin–orbit coupling, dispersion term, vibrational entropy or narrowing of the gap by vibrations.", "lab_check": {"result": "This kind missed most of the marks that were set before it was compared with measurements. Only its levels passed. The figures are HSE06's, mostly for Si, Ge and GaN, and no gate oxide or silicon nitride was checked.", "levels": "Passed in HSE06 and DD-r²SCAN, and missed in the other two. 55 of 57 were found, and missed by 0.13 eV on average (10% of the gap), and by up to 0.67. DD-r²SCAN's missed by 0.13, HISS's by 0.18 and r²SCAN's by 0.28. Differences within a host missed by 0.14 eV, which is 90% of their mean size, though those over 0.2 eV had the right sign in 93% of pairs. The only three in oxides (Ga₂O₃ and ZnO) were all about 0.4 eV too shallow (34 to 71% of their depth). HSE06's gaps of GaN and AlN are 8% too narrow, and the other hybrids' 5 to 16% too wide. Oxides' gaps may be further off.", "relaxation_energies": "Missed. 20 were too large by 0.17 eV on average (53% of the measured mean), as an offset and not a factor, and the other hybrids' were larger still. In GaN about 0.07 eV of that comes from how the measured ones are defined. Changes within a host were good to 28%, and those over 0.1 eV had the right sign in 96% of pairs. Ten phonon energies were 37% too low, largely as they leave out the ions beyond the cell.", "light": "Missed. All 16 energies were too low, by 0.45 eV on average (17%; DD-r²SCAN's missed by 12% and HISS's by 11%) and by up to 1.3 in ZnO, though changes over 0.2 eV within a host all had the right sign. Ten widths in GaN were within 11% on average, but their order was unreliable.", "cross_sections": "Missed badly. 30 of 44 got a value. The 16 that release under three times their relaxation energy were off by a median factor of 10, and by up to 10⁵. The other 14 were off by a median factor of about 6,000, and by up to 10¹⁰ or more, nearly all too low, as were all 7 at attractive centres.", "barriers": "Missed. The cross-sections' own had a value for only 11, which missed by 0.02 eV on average, or as much as their size. Of the 16 classical barriers on the curves, 8 were under 0.1 eV, and the rest were 0.12 to 2.3 eV. So a high barrier or a small cross-section here doesn't show that the real capture is slow."}, "known_error": "A random sample, of 69 levels of 25 defects, was repeated in HSE06 in a cell about twice as large, at one k-point. In gaps over 2 eV the levels moved by 0.3% of the gap on average, the relaxation energies by 1.5% of their mean and the barriers by 5% of theirs. In narrower gaps those were 1.3%, 7% and 27%, the last mostly in a few cases. Cross-sections typically moved under twofold, but at worst by over 10⁵ (in Ge). By the later, fuller set of those repeats, about one in nine distances between the minima, and one in seven Huang–Rhys factors, moved by 10% or more. Searching 26 crossings in all coordinates changed their barriers by about 20% of their mean, and lowered 5 by over 0.1 eV. In a small cell, VASP's HSE06 repeated 172 sums of the two relaxation energies to 0.3% of their mean in the wider gaps, and to 0.5% in the narrower. In one more it ended in another electronic state, and was 55% higher. A barrier that rests on an extended curve is rough. Searching 61 defects again, with three times the random moves, found a lower state at 7 of their 183 stable charges (4%).", "definitions": "Q is the mass-weighted distance along the straight line from the higher charge's minimum (x = 0) to the lower's (x = 1). A charge's relaxation energy is its energy at the other's structure above its own minimum. Its phonon energy is from the cell's curvature along Q about that minimum, and its Huang–Rhys factor counts the phonons in its relaxation. A barrier on the curves is the least classical energy at which the two states meet, with the carrier at its band's edge. Tunnelling or a crossing off the line can make a real activation energy far lower, and a repulsive centre's field adds to it. Marcus's is (released − λ)²/4λ, for the mean relaxation energy λ, where the two are within twofold. A capture is inverted if it releases more than the final charge's relaxation energy. Light's energies are vertical ones, between the level and that band's edge. They're given where they lie in the gap and both charges keep the carrier on the defect, and don't show that it glows. A width is at half height, for a Gaussian. It takes one vibration along the line for all those in the cell, and so is narrower than they would give wherever soft and stiff ones both take part. A cross-section is for direct capture by many phonons alone, into one final structure, and is the coefficient over √(3kT/m), with the density-of-states mass. It leaves out capture through excited or hydrogen-like states, other vibrations, Auger capture and light, so a real one can be far larger. The carrier is taken to be in its band, though many oxides trap holes by themselves. A host's atom between the sites, with an empty site beside it, has sometimes just swung aside by about 1 Å, with its bonds whole. A small v is a vacancy.", "notes_with_values_in_HSE06_unless_they_name_another_method": ["Some of these results are doubtful; see the notes after them."], "band_gap_eV": {"HSE06": 1.14, "DD-r²SCAN": 1.15, "HISS": 1.42, "r²SCAN": 0.77}, "level_above_valence_band_eV": {"HSE06": 0.19, "DD-r²SCAN": 0.18, "HISS": 0.24, "r²SCAN": 0.1}, "distance_between_the_minima_u½Å": {"HSE06": 1.71, "DD-r²SCAN": 1.52, "HISS": 1.87, "r²SCAN": 1.02}, "longest_move_of_an_atom_Å": {"HSE06": 0.09, "DD-r²SCAN": 0.08, "HISS": 0.1, "r²SCAN": 0.05}, "states": [{"charge": 1, "net_spin_μB": 1, "structure_in_HSE06": "One Ga lies on a 4-fold site of Si, with 3 Si at 2.38 to 2.40 Å and 1 Au at 2.66 Å. One Au lies on a 4-fold site of Si, with 3 Si at 2.43 to 2.45 Å and 1 Ga at 2.66 Å. Those two atoms are 2.66 Å apart.", "relaxation_energy_eV": {"HSE06": 0.08, "DD-r²SCAN": 0.06, "HISS": 0.1, "r²SCAN": 0.03}, "phonon_energy_meV": {"HSE06": 16, "DD-r²SCAN": 16, "HISS": 16, "r²SCAN": 15}, "Huang_Rhys_factor": {"HSE06": 4.9, "DD-r²SCAN": 3.9, "HISS": 6.4, "r²SCAN": 1.7}}, {"charge": 0, "net_spin_μB": 2, "structure_in_HSE06": "One Ga lies on a 4-fold site of Si, with 3 Si at 2.39 Å and 1 Au at 2.67 Å. One Au lies on a 4-fold site of Si, with 3 Si at 2.42 Å and 1 Ga at 2.67 Å. Those two atoms are 2.67 Å apart.", "relaxation_energy_eV": {"HSE06": 0.09, "DD-r²SCAN": 0.08, "HISS": 0.11, "r²SCAN": 0.04}, "phonon_energy_meV": {"HSE06": 16, "DD-r²SCAN": 17, "HISS": 17, "r²SCAN": 18}, "Huang_Rhys_factor": {"HSE06": 5.6, "DD-r²SCAN": 4.6, "HISS": 6.8, "r²SCAN": 2.2}}], "electron_capture": {"reaction": "Au_Si–Ga_Si(+1) + e⁻ → Au_Si–Ga_Si(0)", "centre": "attractive", "energy_released_eV": {"HSE06": 0.95, "DD-r²SCAN": 0.97, "HISS": 1.18, "r²SCAN": 0.68}, "barrier_rests_on_an_extended_curve_in": "HSE06, DD-r²SCAN and r²SCAN", "barrier_on_the_curves_eV": {"HSE06": 2.42, "DD-r²SCAN": "over 2.5", "HISS": "over 2.5", "r²SCAN": 1.7}, "Marcus's_barrier_eV": {"HSE06": 2.23, "DD-r²SCAN": "over 2.5", "HISS": "over 2.5", "r²SCAN": "over 2.5"}, "emitted_light_eV": {"HSE06": 0.86, "DD-r²SCAN": 0.89, "HISS": 1.07, "r²SCAN": 0.64}, "its_width_at_0_K_eV": {"HSE06": 0.09, "DD-r²SCAN": 0.09, "HISS": 0.1, "r²SCAN": 0.07}, "absorbed_light_that_frees_the_carrier_eV": {"HSE06": 1.02, "DD-r²SCAN": 1.03, "HISS": 1.28, "r²SCAN": 0.7}, "doubts_on_the_cross_section": "In HSE06 the capture releases over three times its relaxation energy, where one vibration gives far too little, and other routes usually take over. An attractive centre often captures much faster through its hydrogen-like states.", "direct_multiphonon_cross_section_at_300_K_cm²": {"HSE06": "under 1e-24", "DD-r²SCAN": "under 1e-24", "HISS": "under 1e-24", "r²SCAN": "under 1e-24"}, "in_HSE06": {"coupling_eV_per_u½Å": 0.0026, "coupling_taken_at": "Au_Si–Ga_Si(0)", "Sommerfeld_factor_at_300_K": 7.4}}, "hole_capture": {"reaction": "Au_Si–Ga_Si(0) + h⁺ → Au_Si–Ga_Si(+1)", "centre": "neutral", "energy_released_eV": {"HSE06": 0.19, "DD-r²SCAN": 0.18, "HISS": 0.24, "r²SCAN": 0.1}, "barrier_rests_on_an_extended_curve_in": "HSE06, DD-r²SCAN, HISS and r²SCAN", "barrier_on_the_curves_eV": {"HSE06": 0.07, "DD-r²SCAN": 0.1, "HISS": 0.04, "r²SCAN": 0.1}, "Marcus's_barrier_eV": {"HSE06": 0.04, "DD-r²SCAN": 0.05, "HISS": 0.04, "r²SCAN": 0.03}, "emitted_light_eV": {"HSE06": 0.12, "DD-r²SCAN": 0.12, "HISS": 0.14, "r²SCAN": 0.07}, "its_width_at_0_K_eV": {"HSE06": 0.07, "DD-r²SCAN": 0.06, "r²SCAN": 0.04}, "absorbed_light_that_frees_the_carrier_eV": {"HSE06": 0.28, "DD-r²SCAN": 0.26, "HISS": 0.36, "r²SCAN": 0.14}, "direct_multiphonon_cross_section_at_300_K_cm²": {"HSE06": 9.1e-15, "DD-r²SCAN": 4.5e-15, "HISS": 1.4e-14, "r²SCAN": 6.5e-15}, "its_range_among_the_hybrids_in_decades": 0.5, "in_HSE06": {"coupling_eV_per_u½Å": 0.023, "coupling_taken_at": "Au_Si–Ga_Si(+1)", "Sommerfeld_factor_at_300_K": 1.0, "coefficient_at_300_K_cm³_per_s": 1.4e-07, "cross_section_cm²": {"150 K": 3.7e-15, "450 K": 1.3e-14}, "its_activation_energy_near_300_K_eV": 0.03}}, "agreement_between_methods": {"the_level_lies": {"in the gap's lower half": "HSE06, DD-r²SCAN, HISS and r²SCAN"}, "the_lower_barrier_on_the_curves_is": {"the hole's": "HSE06, DD-r²SCAN, HISS and r²SCAN"}, "the_electron's_capture_is": {"inverted": "HSE06, DD-r²SCAN, HISS and r²SCAN"}, "the_hole's_capture_is": {"inverted": "HSE06, DD-r²SCAN, HISS and r²SCAN"}, "range_of_λ_among_the_hybrids_as_percent_of_its_mean": 45}, "atoms_in_HSE06": {"orbital_that_takes_the_carrier": "By Löwdin's projections at x = 0.5 and one k-point, which can make like atoms differ, it has 21% on Si6 (mostly p), 18% on Si5 (mostly p) and 9% on Au1 (mostly d), and 17% on the half of the atoms that is furthest from the defect.", "bonds_and_near_distances_that_change_most_Å_from_+1_to_0": ["Si5–Si7 2.374 → 2.340", "Si6–Si8 2.372 → 2.339", "Si6–Au1 2.449 → 2.417", "Si10–Si8 2.384 → 2.354", "Si9–Si7 2.382 → 2.354", "Si5–Au1 2.440 → 2.417"], "columns": "atom | place at x = 0, in Å from the defect's middle | move to x = 1, in Å | moments at x = 0 and 1, in μB", "nearest_atoms": ["Ga1 | -0.78 0.79 0.73 | 0.02 -0.03 -0.01 | 0.02 0.03", "Au1 | 0.78 -0.79 -0.73 | 0.01 0.01 -0.08 | 0.19 0.39", "Si1 | -2.07 2.07 -0.81 | 0.02 -0.01 0.00 | 0.03 0.02", "Si2 | 0.78 2.06 2.04 | 0.00 0.00 -0.01 | 0.01 0.02", "Si3 | -2.05 -0.77 2.04 | 0.00 0.00 -0.01 | 0.00 0.02", "Si4 | 2.13 -2.10 0.79 | -0.05 0.02 -0.03 | 0.18 0.21", "Si5 | -0.75 -2.03 -2.18 | -0.03 -0.05 0.07 | 0.08 0.21", "Si6 | 2.04 0.75 -2.16 | 0.04 0.05 0.05 | 0.06 0.21", "Si7 | -2.02 -3.38 -0.69 | -0.05 -0.05 -0.01 | 0.00 0.04", "Si8 | 3.39 2.03 -0.69 | 0.05 0.05 -0.01 | 0.01 0.04", "Si9 | -3.39 -4.75 -2.08 | -0.03 -0.03 0.01 | 0.00 0.03", "Si10 | 4.76 3.40 -2.08 | 0.03 0.03 0.00 | 0.00 0.03"]}, "curves_in_HSE06": {"columns": "x | Q in u½Å | the cell's energy in eV above its own minimum, of Au_Si–Ga_Si(+1) | of Au_Si–Ga_Si(0). Brackets mark a point that the curve leaves out, as one charge's electrons are changing their state there or before it, and a dash one that wasn't obtained.", "points": ["-5.53 | -9.44 | 2.565 | (3.358)", "-3.99 | -6.80 | 1.383 | 2.141", "-2.60 | -4.44 | 0.599 | 1.145", "-1.30 | -2.22 | 0.148 | 0.472", "0.00 | 0.00 | 0.000 | 0.090", "0.25 | 0.43 | 0.005 | 0.051", "0.50 | 0.85 | 0.021 | 0.022", "0.75 | 1.28 | 0.046 | 0.006", "1.00 | 1.71 | 0.077 | 0.000", "2.25 | 3.84 | (0.179) | 0.139", "3.60 | 6.15 | – | 0.594", "5.02 | 8.57 | – | 1.390", "6.55 | 11.19 | – | 2.606"]}, "host_crystal": {"primitive_cell_Å": ["0.0000 2.7221 -2.7221", "-2.7221 -2.7221 0.0000", "0.0000 2.7221 2.7221"], "supercell_matrix": [[-3, -6, -3], [-3, 0, 3], [-3, 0, -3]], "nearest_image_Å": 16.3, "means_over_directions_in_HSE06": {"optical_permittivity": 11.22, "static_permittivity": 11.2}, "masses_of_one_band_and_valley_in_HSE06": {"electron": {"density_of_states": 0.32, "harmonic_mean": 0.26}, "hole": {"density_of_states": 0.57, "harmonic_mean": 0.22}}}, "notes_on_the_results": {"notes_with_values_in_HSE06_unless_they_name_another_method": ["Au_Si–Ga_Si(0) has parallel spins that are shared among several atoms, which a hybrid's single determinant may favour too much.", "In the search for starts Au_Si–Ga_Si(0) had another spin within 0.1 eV, so its spin is undecided.", "In HISS the carrier changes its orbital on the defect between the minima. The curves keep to one orbital, so barriers beyond that change are less sure."]}, "run_times": ["HSE06 relaxation and search for lower electronic states in our DFT code, 3 runs (216 atoms): 37 to 60 s each on one H100.", "HSE06 in our DFT code: both charges' relaxations, the points of both curves, and the searches for lower electronic states (216 atoms): 449 s on one H100.", "HSE06 relaxation of the perfect supercell, and band edges in the primitive cell, in our DFT code (216 atoms): 14 s on one H100.", "HSE06 electron–phonon couplings with the band edges in our DFT code (216 atoms): 339 s on one H100.", "DD-r²SCAN in our DFT code: both charges' relaxations, the points of both curves, and the searches for lower electronic states (216 atoms): 747 s on one H100.", "DD-r²SCAN relaxation of the perfect supercell, and band edges in the primitive cell, in our DFT code (216 atoms): 18 s on one H100.", "HISS in our DFT code: both charges' relaxations, the points of both curves, and the searches for lower electronic states (216 atoms): 444 s on one H100.", "HISS relaxation of the perfect supercell, and band edges in the primitive cell, in our DFT code (216 atoms): 37 s on one H200.", "r²SCAN in our DFT code: both charges' relaxations, the points of both curves, and the searches for lower electronic states (216 atoms): 4,005 s on 32 vCPUs (AMD EPYC 9755).", "r²SCAN relaxation of the perfect supercell, and band edges in the primitive cell, in our DFT code (216 atoms): 38 s on 32 vCPUs (AMD EPYC)."]}